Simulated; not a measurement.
{"formula": "NaWF6", "space_group": "P-1", "property": "relaxed structure and formation energy", "method": {"name": "r²SCAN+U+rVV10 (U = 3 eV on W)", "program": "dft", "known_error": "On oxides and halides with a U in our tests, it missed measured formation enthalpies by 0.03 eV per atom and volumes by 2% on average; but in 131 F-rich crystals, r²SCAN+rVV10, mostly without a U, made every volume smaller than the measured one, by 6% on average. Its competing phases and elements may have used any of our builds. Put on one zero, their energies agreed within 0.13 meV per atom in nine of ten, but about one magnetic run in fifty ended in another state."}, "notes": ["A learned potential took the relaxation's first steps, and DFT finished it. No distortion of lower symmetry was looked for, except any that an order of spins or orbitals brings, so the crystal may be unstable against one.", "The values with spin–orbit coupling rest on a further run, with no atom moved and the spins started along c. All the others leave it out.", "The hull is built from a list of measured and predicted phases of these elements, in the same method. Most of those were relaxed by a learned potential and then loosely by DFT, which in a few left the potential's cell as it was.", "The energies of the metals with a U, and of O₂, F₂ and Cl₂, each have a shift that is fitted to measured formation enthalpies.", "In our tests on fluorides of Cr and Co, the method favoured the metal's higher valence by about 0.2 eV per metal atom, which bears on the energy above the hull.", "A label such as F1 counts that element's sites, in the structure's order.", "The formation energy is relative to bcc Na, W's fitted energy and F₂'s fitted energy.", "Its gap is called direct or indirect in the zone of the magnetic cell, which is twice as large as the crystal's primitive cell and folds its bands.", "The formation energy isn't corrected for spin–orbit coupling.", "The magnetic orders were compared without spin–orbit coupling, which is strong on W, and can change which is lowest.", "r²SCAN+U+rVV10 can choose the wrong magnetic order, or give one to a crystal that really has none.", "A U can give moments to a compound with one d electron that really has none, as it does the metal SrVO₃, and VO₂, whose ions really pair.", "With a U, an order of the d orbitals can distort a crystal far more than it really does."], "caution": "Some of these results are doubtful; see the notes after them.", "structure": {"cell": {"a": 4.664, "b": 5.037, "c": 5.281, "alpha": 100.89, "beta": 90.16, "gamma": 113.22}, "sites": [["Na", "1a", 0, 0, 0], ["W", "1h", 0.5, 0.5, 0.5], ["F", "2i", 0.1589, 0.4616, 0.2742], ["F", "2i", 0.2377, 0.2437, 0.698], ["F", "2i", 0.4778, 0.1532, 0.2621]], "relaxed_in": "r²SCAN+U+rVV10 (U = 3 eV on W)", "before_relaxation": {"source": "a calculated one from the Alexandria database", "space_group": "C2/m", "cell": {"a": 5.51, "b": 8.747, "c": 5.44, "beta": 101.44}, "sites": [["Na", "2a", 0, 0, 0], ["W", "2d", 0, 0.5, 0.5], ["F", "4i", 0.2636, 0, 0.7134], ["F", "8j", 0.199, 0.3504, 0.7216]]}}, "values": {"formation_energy_eV_per_atom": -2.873, "energy_above_hull_meV_per_atom": 0, "band_gap_eV": 2.19, "gap_is_direct": false, "least_direct_gap_eV": 2.22, "density_g_per_cm3": 4.78, "volume_Å3_per_atom": 13.95, "magnetic_order": "antiferromagnetic", "kind_of_order_is_decided_in_this_method": true, "net_moment_μB_per_formula_unit": 0.0, "band_gap_with_spin_orbit_eV": 2.14, "dimensions_of_bonding": 2, "is_polar": false, "nearest_neighbours_Å": {"W–F": 1.88, "Na–F": 2.23}, "neighbours": {"Na": "6 F (2 at 2.23, 2 at 2.33 and 2 at 2.39 Å) [2 more F at 3.09 Å]", "W": "6 F (2 at 1.88, 2 at 1.91 and 2 at 1.92 Å) [WF₆ octahedron, angles 83 to 97°]", "F1": "1 W at 1.91 Å and 1 Na at 2.33 Å", "F2": "1 W at 1.88 Å and 1 Na at 2.23 Å", "F3": "1 W at 1.92 Å and 1 Na at 2.39 Å"}, "shortest_distances_of_other_pairs_Å": {"Na–W": 3.4}, "lowest_mixture_of_other_formulas": [{"formula": "Na2WF6", "space_group": "P4_2/mnm", "share_of_atoms": 0.562, "formation_energy_eV_per_atom": -2.913, "structure_is_from": "OQMD"}, {"formula": "WF6", "space_group": "Pnma", "share_of_atoms": 0.438, "formation_energy_eV_per_atom": -2.804, "structure_is_from": "the Materials Project"}], "energy_above_that_mixture_meV_per_atom": -8}, "measured": ["Measured on NaWF6 (phase not stated): formation enthalpy -2211 kJ/mol (single crystal)."], "notes_on_the_results": {"notes": ["The crystal's relaxation began in space group C2/m with 8 atoms in the primitive cell, and didn't keep that symmetry.", "Through its 6 F, Na shares edges with 2 W, and corners with 2 W. Through its 6 F, W shares edges with 2 Na, and corners with 2 Na.", "The strongest bonds, judged by their lengths, form layers, and the shortest contact between those is F–F at 2.78 Å.", "Another structure of this formula, one built by analogy with a form of NaMoF₆, in space group Immm, lies 4 meV per atom below the crystal, which counts as a tie, and its volume is about 28% larger.", "Occupations of the d shells' natural orbitals, out of 1 for each spin, with U = 3 eV on W: W, majority 0.97, 0.32, 0.31, 0.25, 0.24 and minority 0.31 × 2, 0.24, 0.22, 0.18.", "The electrons with a U may settle in several states, and this is the lowest that a search found in this cell. The orbitals with a U have less symmetry than the starting structure, and the atoms were free to follow.", "The gap in r²SCAN+U+rVV10 may be too narrow, but a U on Mo or W can also open a gap in a crystal that is really a metal."]}, "run_times": {"relaxation_and_ground_state": ["The learned potential PET-MAD, first guess at the structure, which DFT may not use (8 atoms): 10 s on 4 vCPUs (AMD EPYC).", "r²SCAN+U+rVV10 single point, 13 runs: from 8 s (8 atoms, 60 k-points, light settings) to 40 s (8 atoms, 160 k-points, spin-polarised, light settings) on 4 vCPUs (Intel Xeon), summing to 3.9 min.", "r²SCAN+U+rVV10 single point, 11 runs (spin-polarised, light settings): from 3 s (16 atoms, 30 k-points) to 34 s (16 atoms, 96 k-points) on 16 vCPUs, summing to 2.2 min.", "r²SCAN+U+rVV10 search for the lowest filling of the orbitals, 3 runs (spin-polarised, light settings): from 24 s (16 atoms, 12 k-points) to 2.5 min (8 atoms, 3×3×3 k-mesh) on 4 vCPUs (Intel Xeon), summing to 4.8 min.", "r²SCAN+U+rVV10 relaxation, 8 runs (spin-polarised): from 8 s (8 atoms, 96 k-points, 2 steps) to 38 s (8 atoms, 96 k-points, 12 steps) on 16 vCPUs, summing to 3.4 min.", "r²SCAN+U+rVV10 single point with band energies, 3 runs (16 atoms, spin-polarised): from 11 s (168 k-points, bands at 154 k-points) to 14 s (32 k-points, bands at 15 k-points) on 16 vCPUs, summing to 38 s.", "r²SCAN+U+rVV10+SOC single point with band energies (16 atoms, 32 k-points, bands at 15 k-points): 44 s on 16 vCPUs (Intel Xeon).", "Together these used 2.4 vCPU-hours."]}}